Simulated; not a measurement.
{"property": "core-level binding energies and their shifts (XPS)", "surface": "bare NiAl(110)", "species": "pyridine (pyridine), adsorbed whole. Its N is bonded to 1 Al of the surface.", "structure_from": "r²SCAN+rVV10 in our DFT code relaxed it, after a search with a learned potential. It's the lowest structure found in which the adsorbate stays whole, and its reactions, which may lead lower, weren't searched for. In that functional it lies at -1.13 eV from the clean slab and the free adsorbate.", "series": ["Core levels after adsorption of aromatic rings on bare NiAl(110), changing the ring", "Core levels after adsorption of pyridine on bare silicides and aluminides, changing the compound"], "slab": "The slab was cut from the bulk crystal, with 4 atomic layers. The lowest 2 are held at the bulk's places. Here its cell has 32 Ni, 32 Al, 5 C, N and 5 H in all, on 0.92 nm², which makes 1.08 of the added species per nm².", "definition": "A binding energy is the energy that takes one electron out of that atom's core shell, with the other electrons relaxed and the nuclei held, as in the main line of an X-ray photoelectron spectrum (XPS). It counts from the Fermi level. For a shift from a gas, the clean face's work function is added. A shift is this line less the other, so that a positive one is a higher binding energy. Its initial-state part is the change in the depth of the shell's Kohn–Sham level without a hole, and its final-state part is the rest, which is negative where the hole is better screened. Satellites, multiplets and vibrations are left out.", "method": "Plane-wave PAW DFT in VASP 6.6.1, in r²SCAN, RPBE and PBEsol, all on that one structure, with a cutoff of 450 eV, real-space projectors, Gaussian smearing of 0.15 eV, a Γ-centred 3×3 mesh, and the Coulomb kernel cut off across the vacuum. The PAW files are Ni, Al_GW, C, N_GW and H. Each energy is the difference of two self-consistent total energies, with and without the hole (ΔSCF). The hole is spherical and has no spin, and the rest of the core is frozen. The runs have no spin. The electron goes to the Fermi level. Our own classical correction, for a charge and its mirror image with the calculated dipole, takes out the repulsion of the hole's periodic images. Charges are Bader's, from critic2, and count the hole's own. They're only a rough guide to a shift, since a hole makes its atom's basin swell, and the border between two atoms of one element moves easily. So a species' gain of Bader electrons overstates what the hole draws from the slab, most of all where its atom is bonded to the surface. A bond here is a distance within about 0.4 Å of the sum of two covalent radii.", "scale": "The calculation gives only differences, so each functional is made to match one measured line of each element, which no shift depends on: N 1s at 405.52 eV in NH3 gas (as given by Jana and Herbert, 2023); C 1s at 290.84 eV in CH4 gas (as given by Wang and Chong, 2025); Al 2p3/2 at 72.7 eV from the Fermi level in aluminium (as given by Preobrajenski et al., 2021); Ni 2p3/2 at 852.8 eV from the Fermi level in NiAl (as given by Hsu et al., 1988).", "known_errors": "Our lab check was on faces of metals, clean and with atoms or small molecules. r²SCAN missed 19 measured shifts of the substrate's own top atoms by 0.07 eV on average, or 20% of their mean size (RPBE by 0.06 eV and PBEsol by 0.06 eV), and by 0.1 at most, and had the right sign in 15 of the 15 of 0.2 eV or more. It missed 34 binding energies by 0.20 eV on average, or 0.05% (RPBE by 0.26 eV and PBEsol by 0.27 eV), and by 0.7 at most. In a change of those from one species or surface to another it missed by 0.29 eV, or 23% of the changes' mean size. That met our own marks. It had no case like this one, with such a species on this sort of substrate, so these values' errors may be larger. The scale of Al is set in a metallic crystal, and carries over to other materials less well. On such scales r²SCAN's binding energies of gases were off from measurements by -0.1 to +0.1 eV for Sn, -1.2 to -0.3 eV for Ti, -1.1 to -0.3 eV for Cr, +0.3 to +0.4 eV for Fe and +0.2 to +0.9 eV for Co (at most 0.3%), and no other element was tested. A distance between such a line and another element's has that error too, and shifts between like compounds should be surer. On the molecules by which we chose the PAW files, r²SCAN's shifts differed on average from those of all-electron PySCF, whose whole core relaxes, by 0.04 eV for N (1%; 8 molecules; 0.02 eV in the final-state part alone), 0.05 eV for C (1%; 10 molecules; 0.03 eV in the final-state part alone), 0.15 eV for Al (6%; 6 molecules; 0.09 eV in the final-state part alone) and 0.08 eV for Ni (8%; 3 molecules; 0.23 eV in the final-state part alone). In tests on Al, Cu or Ru, a line moved by 0.02 eV on average and 0.07 at most with the holes twice as far apart, at the same coverage (6 holes, in PBEsol); by 0.01 eV on average and 0.02 at most with a finer k-mesh (6 holes, in PBEsol); by 0.04 eV on average and 0.14 at most with a cutoff of 600 eV and exact projectors (6 holes, in r²SCAN). At the top of a tall species the holes' distance moved one by 0.11 eV. No thicker slab of a metal was tested. No shift of a surface species from a free molecule was checked against measurements, and such a one also has the error of the face's vacuum level. The lines are for this coverage, and include the field of the species in the other cells. In three PBEsol tests outside metals, a quarter of the coverage moved a line by 0.14 to 0.37 eV, or 14 to 27% of the species' change to the vacuum level. A line also depends on its structure: bonds 0.02 Å shorter moved one molecule's Hf 4f by 0.22 eV.", "substrate": {"about": "Its own lines are of a hole in a supercell of 128 atoms of the bulk crystal, at the slab's calculated lattice. The scales' crystals have lattices of their own, so even a pure metal's line can differ a little from the one that sets its scale.", "binding_energy_eV": {"Ni 2p3/2": {"r²SCAN": 852.87, "RPBE": 852.87, "PBEsol": 852.87}, "Al 2p3/2": {"r²SCAN": 72.42, "RPBE": 72.48, "PBEsol": 72.46}}, "clean_face's_work_function_eV": {"r²SCAN": 4.83, "RPBE": 4.62, "PBEsol": 4.81}, "work_function_with_the_species_in_r²SCAN_eV": 3.09}, "lines": [{"line": "N 1s", "atom": "N1", "which_is": "N in pyridine, bonded to 2 C, and to Al of the surface", "atoms_like_it_with_itself": 1, "bond_lengths_ang": {"C": [1.34, 1.34], "surface Al": [2.08]}, "height_over_the_clean_face's_outermost_heavy_atom_ang": 2.3, "binding_energy_eV": {"r²SCAN": 399.37, "RPBE": 399.25, "PBEsol": 399.41}, "shifts": [{"from": "free pyridine's N bonded to 2 C", "eV": {"r²SCAN": -0.39, "RPBE": -0.62, "PBEsol": -0.46}, "initial-state_part_in_r²SCAN_eV": 2.83, "final-state_part_in_r²SCAN_eV": -3.22}], "in_r²SCAN": {"bader_charge_without_and_with_the_hole_e": [-1.48, -1.34], "species'_gain_of_bader_electrons_with_the_hole": 0.88, "correction_for_the_hole's_images_already_included_eV": 0.0}}, {"line": "C 1s", "atom": "C2", "which_is": "C in pyridine, bonded to H, N and C", "atoms_like_it_with_itself": 2, "bond_lengths_ang": {"H": [1.09], "N": [1.34], "C": [1.38]}, "height_over_the_clean_face's_outermost_heavy_atom_ang": 3.0, "binding_energy_eV": {"r²SCAN": 285.33, "RPBE": 285.19, "PBEsol": 285.3}, "shifts": [{"from": "free pyridine's C bonded to H, N and C", "eV": {"r²SCAN": -1.19, "RPBE": -1.41, "PBEsol": -1.29}, "initial-state_part_in_r²SCAN_eV": 1.94, "final-state_part_in_r²SCAN_eV": -3.13}], "in_r²SCAN": {"bader_charge_without_and_with_the_hole_e": [0.46, -0.77], "species'_gain_of_bader_electrons_with_the_hole": 0.92, "correction_for_the_hole's_images_already_included_eV": 0.0}}, {"line": "C 1s", "atom": "C3", "which_is": "C in pyridine, bonded to H and 2 C", "atoms_like_it_with_itself": 3, "bond_lengths_ang": {"H": [1.08], "C": [1.38, 1.39]}, "height_over_the_clean_face's_outermost_heavy_atom_ang": 4.4, "doubt": "The hole draws much of an electron from the slab, although it lies over 4 Å above the surface. That state may be weak in a spectrum, whose main line would then lie higher.", "binding_energy_eV": {"r²SCAN": 285.12, "RPBE": 285.01, "PBEsol": 285.1}, "shifts": [{"from": "free pyridine's C bonded to H and 2 C (the one at 290.70 eV in r²SCAN, 1.39 and 1.39 Å from its heavy neighbours)", "eV": {"r²SCAN": -0.76, "RPBE": -0.99, "PBEsol": -0.9}, "initial-state_part_in_r²SCAN_eV": 1.83, "final-state_part_in_r²SCAN_eV": -2.59}], "in_r²SCAN": {"bader_charge_without_and_with_the_hole_e": [-0.08, -1.26], "species'_gain_of_bader_electrons_with_the_hole": 0.88, "range_of_the_like_atoms'_initial-state_shifts_from_this_one_eV": [0.0, 0.32], "correction_for_the_hole's_images_already_included_eV": -0.01}}, {"line": "Al 2p3/2", "atom": "Al4", "which_is": "surface Al bonded to 6 Ni and 2 Al, and to N of the species", "atoms_like_it_with_itself": 1, "bond_lengths_ang": {"Ni": [2.51, 2.52, 2.52, 2.52, 2.72, 2.72], "Al": [2.88, 2.88], "species N": [2.08]}, "height_over_the_clean_face's_outermost_heavy_atom_ang": 0.2, "binding_energy_eV": {"r²SCAN": 72.73, "RPBE": 72.78, "PBEsol": 72.76}, "shifts": [{"from": "the substrate's own line", "eV": {"r²SCAN": 0.31, "RPBE": 0.31, "PBEsol": 0.31}, "initial-state_part_in_r²SCAN_eV": 0.42, "final-state_part_in_r²SCAN_eV": -0.11}], "in_r²SCAN": {"bader_charge_without_and_with_the_hole_e": [1.75, 0.34], "correction_for_the_hole's_images_already_included_eV": 0.0}}], "agreement_of_the_functionals": {"shifts_whose_sign_they_agree_on": 4, "shifts_whose_sign_they_disagree_on": 0, "their_mean_span": "0.17 eV, or 26% of the shifts' mean size"}, "clean_face's_top_atoms'_binding_energies_in_r²SCAN_eV": ["Al bonded to 6 Ni and 4 Al, 0.0 Å deep: 72.25", "Al bonded to 8 Ni and 6 Al, 2.1 Å deep: 72.27"], "structure": {"about": "In Å, with z along the outward normal. The atoms with lines are numbered, and the rest of the species and the slab's nearest atoms follow.", "cell_ang": [[11.43, 0.0, 0.0], [-5.715, 8.082, 0.0], [0.0, 0.0, 23.0]], "atoms": ["N1 0.00 0.00 0.00", "C2 -0.51 1.04 0.67", "C3 0.50 -1.07 2.07", "Al4 0.01 -0.01 -2.08", "C -0.04 0.00 2.77", "C 0.50 -1.04 0.69", "C -0.56 1.08 2.05", "H -0.06 0.01 3.85", "H 0.91 -1.93 2.59", "H 0.89 -1.85 0.09", "H -0.90 1.85 0.06", "H -0.99 1.94 2.55", "Ni 1.45 2.01 -2.51", "Ni -1.42 2.01 -2.52", "Ni 1.45 -2.03 -2.52", "Ni -1.42 -2.03 -2.51", "Ni -1.39 -0.01 -4.40", "Ni 1.42 -0.01 -4.40", "Al 2.88 -0.01 -2.33", "Al -2.85 -0.01 -2.33", "Al 0.02 2.01 -4.41", "Al 0.01 -2.04 -4.41", "Al 0.01 4.03 -2.32", "Al 0.02 -4.05 -2.32"]}, "run_times": ["the ground state of a slab in VASP, in PBEsol and then RPBE and then r²SCAN (75 atoms): 736 s on 16 vCPUs (AMD EPYC).", "a core hole of a slab in VASP, in PBEsol and then RPBE and then r²SCAN, 4 runs (75 atoms): 710 to 1,341 s each on 16 vCPUs (AMD EPYC, Intel Xeon)."]}